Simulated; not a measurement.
{"formula": "La2SiO5", "space_group": "C2/c", "property": "self-trapping of a carrier as a small polaron", "of": {"carrier": "electron"}, "method": {"name": "r²SCAN supercell at one k-point, searched from several distortions in PBEsol, with the carrier's self-interaction avoided by taking its energy from an orbital of the distorted, neutral cell and its forces from a run with a twentieth of it, and corrected for the cell's size", "program": "VASP 6.6.1, with our DFT code for the permittivities, and pydefect 0.10.1 for the correction", "known_error": "In 34 cases in oxides and halides, of which only three were free holes, it agreed with measurement on whether a carrier traps itself."}, "notes": ["The remaining notes are on the crystal's structure and ground state.", "The gap in r²SCAN is typically 20 to 30% too narrow, by our tests."], "caution": "Some of these results are doubtful; see the notes after them.", "values": {"trapping_energy_eV": null}, "structure": {"cell": {"a": 14.846, "b": 7.052, "c": 11.072, "beta": 121.6}, "sites": [["La", "8f", 0.0369, 0.2495, 0.4628], ["La", "8f", 0.1461, 0.1235, 0.8313], ["Si", "8f", 0.1787, 0.4153, 0.3126], ["O", "8f", 0.0167, 0.0891, 0.8947], ["O", "8f", 0.0964, 0.5143, 0.1589], ["O", "8f", 0.118, 0.2203, 0.3124], ["O", "8f", 0.1913, 0.4448, 0.9386], ["O", "8f", 0.2067, 0.13, 0.6649]], "relaxed_in": "r²SCAN", "starting_structure": "a calculated one from the Alexandria database"}, "ground_state": {"method": "r²SCAN", "program": "our DFT code", "energy_above_hull_meV_per_atom": 23, "magnetic_order": "none"}, "notes_on_the_results": {"notes": ["The supercell has 96 atoms, and its images lie 11.1 Å apart. In that cell, at one mean-value k-point, away from Γ, VASP relaxed three starting distortions with PBEsol, and then with r²SCAN the two lowest that stayed localised. In r²SCAN, at that k-point, the undistorted cell's lowest empty orbital is 94% on La and 6% on O, counting only what lies within spheres about the atoms, which would miss much of it if it is s-like. The electron's level is the energy of the lowest empty orbital of the distorted, neutral cell.", "Self-trapping energy: not settled, since the electron is bound by 0.66 eV on La, whose empty 4f levels r²SCAN puts too low, so neither the site nor the energy can be trusted.", "In the lowest state whose relaxation finished in r²SCAN, the electron traps itself and gains 0.66 eV over a free one at the conduction-band bottom, and its level lies 1.94 eV below that edge. These numbers, and the structure below, are only for information and may be wrong.", "99% of its orbital is on one La. The La's 8 bonds to O, of 2.39 to 3.27 Å, change by between −0.12 and +0.23 Å.", "These energies already include pydefect's correction for the cell's small size, mostly for the ions' polarisation beyond it. It lowers the electron's energy by 0.41 eV and deepens its level by 0.81 eV, but those parts depend on the supercell. The correction uses a high-frequency permittivity of 3.4 to 3.6 by axis, and a static permittivity of 13 to 22 by axis.", "The remaining notes are on the crystal's structure and ground state.", "The crystal lies 23 meV per atom above another structure of this formula, one from the Materials Project in space group P2_1/c."]}, "run_times": {"this_property": ["Our DFT code, r²SCAN single point (32 atoms, 24 k-points): 18 s on 4 vCPUs (AMD EPYC).", "Our DFT code, r²SCAN DFPT Γ-point phonons, permittivity and Born charges with their ground state (32 atoms, 24 k-points, further k-points of its own for the field's response): 1.7 min on 16 vCPUs (AMD EPYC).", "pydefect, finite-size charge corrections, 5 runs: 3 to 8 s each on 4 vCPUs (AMD EPYC), summing to 24 s."]}}